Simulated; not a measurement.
{"formula": "FeCoIrGa", "space_group": "F-43m", "property": "relaxed structure and formation energy", "method": {"name": "r²SCAN", "program": "dft", "known_error": "On magnetic metals in our tests, it missed measured formation enthalpies by 0.08 eV per atom and volumes by 2% on average. Its competing phases and elements may have used one too. Put on one zero, their energies agreed within 0.13 meV per atom in nine of ten, but about one magnetic run in fifty ended in another state."}, "notes": ["A learned potential took the relaxation's first steps, and DFT finished it. No distortion of lower symmetry was looked for, except any that an order of spins or orbitals brings, so the crystal may be unstable against one.", "The values with spin–orbit coupling rest on a further run, with no atom moved and the spins started along c. All the others leave it out.", "The hull is built from a list of measured and predicted phases of these elements, in the same method. Most of those were relaxed by a learned potential and then loosely by DFT, which in a few left the potential's cell as it was.", "In our tests the cohesive energies of 22 transition metals missed by 0.4 eV per atom on average, and a compound carries its elements' errors in proportion.", "The states at the Fermi level are averaged over about 0.1 eV.", "Our list of phases has no other structure of this formula, so none was compared.", "r²SCAN puts the magnetic metals Cr, Fe and Co too low in energy beside many of their compounds, so one that has been made can seem unstable, most of all where that element is among its competing phases. In our tests, the formation energies of CoSb, Co₂P, Zr₂Co, HfCo₂, FeGe, FeSi and Cr₃Si lay about 0.1 to 0.2 eV per atom above measured ones, but those of Pt's alloys with Cr or Fe (CrPt₃, FePt, FePt₃ and Fe₃Pt) lay about as far below.", "r²SCAN can give a metal moments that are too large, or that the real one lacks, and can choose the wrong order."], "values": {"formation_energy_eV_per_atom": -0.357, "energy_above_hull_meV_per_atom": 0, "cohesive_energy_eV_per_atom": 5.2, "band_gap_eV": 0.0, "states_at_fermi_level_per_eV_per_atom": 0.17, "unenhanced_sommerfeld_coefficient_mJ_per_K2_per_mol_of_atoms": 0.4, "density_g_per_cm3": 12.22, "volume_Å3_per_atom": 12.8, "magnetic_order": "ferromagnetic", "kind_of_order_is_decided_in_this_method": true, "net_moment_μB_per_formula_unit": 5.0, "formation_energy_with_spin_orbit_eV_per_atom": -0.347, "band_gap_with_spin_orbit_eV": 0.0, "states_at_fermi_level_with_spin_orbit_per_eV_per_atom": 0.18, "dimensions_of_bonding": 3, "is_polar": false, "nearest_neighbours_Å": {"Co–Ga": 2.55, "Fe–Co": 2.55, "Fe–Ir": 2.55}, "neighbours": {"Fe": "4 Co at 2.55 Å, 4 Ir at 2.55 Å and 6 Ga at 2.95 Å", "Co": "4 Ga at 2.55 Å, 4 Fe at 2.55 Å and 6 Ir at 2.95 Å", "Ir": "4 Fe at 2.55 Å, 4 Ga at 2.55 Å and 6 Co at 2.95 Å", "Ga": "4 Co at 2.55 Å, 4 Ir at 2.55 Å and 6 Fe at 2.95 Å"}, "lowest_mixture_of_other_formulas": [{"formula": "FeCo", "space_group": "Pm-3m", "share_of_atoms": 0.5, "formation_energy_eV_per_atom": -0.219, "structure_is_from": "the Materials Project"}, {"formula": "IrGa", "space_group": "C2/m", "share_of_atoms": 0.5, "formation_energy_eV_per_atom": -0.441, "structure_is_by_analogy": true}], "energy_above_that_mixture_meV_per_atom": -27}, "structure": {"cell": {"a": 5.894}, "sites": [["Fe", "4a", 0, 0, 0], ["Co", "4c", 0.25, 0.25, 0.25], ["Ir", "4d", 0.75, 0.75, 0.75], ["Ga", "4b", 0.5, 0.5, 0.5]], "relaxed_in": "r²SCAN", "before_relaxation": {"source": "a calculated one from the Open Quantum Materials Database", "space_group": "F-43m", "cell": {"a": 5.925}, "sites": [["Fe", "4a", 0, 0, 0], ["Co", "4c", 0.25, 0.25, 0.25], ["Ir", "4d", 0.75, 0.75, 0.75], ["Ga", "4b", 0.5, 0.5, 0.5]]}}, "notes_on_the_results": {"notes": ["The formation energy is relative to ferromagnetic bcc Fe, ferromagnetic fcc Co (lower in r²SCAN than its usual form), fcc Ir and α-Ga.", "The IrGa in the mixture lies 11 meV per atom below a measured form, which is in space group Pm-3m (COD 1523837).", "The relaxed crystal is itself among the listed phases, one from OQMD."]}, "run_times": {"relaxation_and_ground_state": ["The learned potential PET-OMat, first guess at the structure, which DFT may not use (4 atoms): 10 s on 4 vCPUs (AMD EPYC).", "r²SCAN single point, 8 runs: from 7 s (4 atoms, 1,024 k-points, light settings) to 40 s (16 atoms, 256 k-points, spin-polarised, light settings) on 4 vCPUs (AMD EPYC), summing to 2.6 min.", "r²SCAN single point, 2 runs (16 atoms, 256 k-points, spin-polarised, light settings): 17 to 18 s each on 16 vCPUs (AMD EPYC).", "r²SCAN relaxation (4 atoms, 9×9×9 k-mesh, spin-polarised, 2 steps): 12 s on 4 vCPUs (AMD EPYC).", "r²SCAN relaxation, 3 runs (spin-polarised, 5 steps): from 14 s (4 atoms, 16×16×16 k-mesh) to 15 s (8 atoms, 392 k-points) on 16 vCPUs (AMD EPYC), summing to 43 s.", "r²SCAN single point, 2 runs (4 atoms, 1,024 k-points, spin-polarised, light settings): 13 to 67 s each on 4 vCPUs (AMD EPYC).", "r²SCAN single point (16 atoms, 256 k-points, spin-polarised, light settings): 3.6 min on 16 vCPUs (AMD EPYC).", "r²SCAN single point with band energies, 2 runs (4 atoms, 16×16×16 k-mesh, spin-polarised): 18 s (bands at 5 k-points) and 28 s (bands at 145 k-points) on 4 vCPUs (AMD EPYC).", "r²SCAN single point with density of states (4 atoms, 14×14×14 k-mesh, spin-polarised): 18 s on 4 vCPUs (AMD EPYC).", "r²SCAN+SOC single point with density of states (4 atoms, 14×14×14 k-mesh): 1.7 min on 16 vCPUs (AMD EPYC).", "Together these used 2.1 vCPU-hours."]}}